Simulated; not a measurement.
{"formula": "BiIn2Se4", "space_group": "I4/m", "property": "a calculation that gave no result", "of": {"calculation": "magnetocrystalline anisotropy", "settings": {"functional": "r2SCAN", "self-consistent": false}}, "method": {"name": "magnetocrystalline anisotropy, for the crystal as relaxed in r²SCAN+rVV10", "program": "dft"}, "notes": ["The remaining notes are on the crystal's structure and ground state.", "Without spin–orbit coupling, the gap in r²SCAN+rVV10 of a compound of Pb, Bi or Po can be far wider than the real one, as it is in PbTe and Bi₂Te₃.", "With spin–orbit coupling a gap in r²SCAN+rVV10 is usually too narrow, so it needn't be nearer the real one than the gap without.", "r²SCAN+rVV10 can choose the wrong magnetic order, or give one to a crystal that really has none."], "caution": "The crystal's structure or ground state is in some doubt; see the notes after the results.", "structure": {"cell": {"a": 7.779, "c": 6.863}, "sites": [["Bi", "2a", 0, 0, 0], ["In", "4d", 0, 0.5, 0.25], ["Se", "8h", 0.1889, 0.3306, 0]], "relaxed_in": "r²SCAN+rVV10", "starting_structure": "a calculated one from the Alexandria database"}, "ground_state": {"method": "r²SCAN+rVV10", "program": "dft", "energy_above_hull_meV_per_atom": 82, "magnetic_order": "antiferromagnetic"}, "notes_on_the_results": {"notes": ["The anisotropy is not settled, since second variation couldn't be solved, and self-consistent runs alone aren't made for an order of so low a symmetry. The finest k-mesh has 24 points, with a smearing of 0.05 eV.", "The remaining notes are on the crystal's structure and ground state.", "The crystal lies 82 meV per atom above another structure of this formula, one built by analogy with a form of BiGa₂Se₄, in space group P4/nnc."]}, "run_times": {"this_calculation": ["r²SCAN single point with force-theorem magnetic anisotropy, stopped by an error (14 atoms, 24 k-points, spin-polarised): 48 s on 16 vCPUs (Intel Xeon).", "r²SCAN single point (14 atoms, 24 k-points, spin-polarised): 23 s on 4 vCPUs (Intel Xeon).", "pymatgen, Ewald sums of magnetic dipoles: 1 s on 4 vCPUs (AMD EPYC).", "Together these used 14 vCPU-minutes."]}}